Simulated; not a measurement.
{"formula": "C11H18N8O3", "space_group": "Pmn2_1", "property": "effective masses", "method": {"name": "r²SCAN+rVV10 without spin–orbit coupling or phonons, as the bare bands' conductivity masses, averaged over each edge's carriers at 300 K", "program": "The DFT code and BoltzTraP2 26.3.1"}, "notes": ["A carrier's mass is the harmonic mean over directions.", "The distance to the next band is the least at one k-point, among the states within 0.1 eV of the edge.", "A density-of-states mass gives the effective density of states at 300 K, and can lie under the conductivity mass where a band isn't parabolic.", "Values are capped at 50 mₑ. A heavier mass is only rough, and the interpolation's noise can make it far too light.", "Coordinates of k are in the reciprocal axes of the conventional cell.", "The remaining notes are on the crystal's structure and ground state.", "In a crystal of molecules, the gap in r²SCAN+rVV10 was typically 35 to 45% narrower than by G₀W₀ in our tests."], "values": {"electron_mass_mₑ": 19, "electron_masses_by_direction_mₑ": {"along c": 14, "along a": 14, "along b": "over 50"}, "electron_density_of_states_mass_mₑ": 9.4, "effective_density_of_conduction_states_at_300_K_per_cm3": 7.2e+20, "conduction_bottom_at": "zone-boundary point k = (0, 0.5, 0)", "distance_to_the_next_conduction_band_eV": 0.0, "hole_mass_mₑ": 19, "hole_masses_by_direction_mₑ": {"along a": 12, "along c": 14, "along b": "over 50"}, "hole_density_of_states_mass_mₑ": 15, "effective_density_of_valence_states_at_300_K_per_cm3": 1.4e+21, "valence_top_at": "Γ", "distance_to_the_next_valence_band_eV": 0.0}, "structure": {"cell": {"a": 9.45, "b": 8.804, "c": 8.684}, "sites": [["C", "2a", 0, 0.0544, 0], ["C", "2a", 0, 0.0529, 0.1773], ["C", "2a", 0, 0.2087, 0.2529], ["C", "2a", 0, 0.2701, 0.7494], ["C", "2a", 0, 0.6542, 0.2763], ["C", "2a", 0, 0.8599, 0.771], ["C", "2a", 0, 0.8859, 0.9438], ["C", "4b", 0.1193, 0.5533, 0.0726], ["C", "4b", 0.134, 0.1259, 0.9388], ["H", "2a", 0, 0.1968, 0.3779], ["H", "2a", 0, 0.7376, 0.749], ["H", "4b", 0.0913, 0.7707, 0.451], ["H", "4b", 0.0938, 0.9073, 0.7156], ["H", "4b", 0.0931, -0.0113, 0.2136], ["H", "4b", 0.0939, 0.2741, 0.221], ["H", "4b", 0.0936, 0.8345, 0.9961], ["H", "4b", 0.1654, 0.443, 0.5535], ["H", "4b", 0.2162, 0.2675, 0.7697], ["H", "4b", 0.245, 0.4821, 0.8955], ["O", "2a", 0, 0.3595, 0.6411], ["O", "4b", 0.2497, 0.0982, 0.9949], ["N", "2a", 0, 0.515, 0.999], ["N", "2a", 0, 0.7215, 0.4144], ["N", "4b", 0.1236, 0.2178, 0.8119], ["N", "4b", 0.1261, 0.622, 0.2119], ["N", "4b", 0.2426, 0.5221, 1.0044]], "relaxed_in": "r²SCAN+rVV10", "starting_structure": "a measured one from the Crystallography Open Database"}, "ground_state": {"method": "r²SCAN+rVV10", "program": "dft", "energy_above_hull_meV_per_atom": 86, "magnetic_order": "none"}, "notes_on_the_results": {"notes": ["Electrons, whose edge lies at the zone-boundary point k = (0, 0.5, 0): 13.5 mₑ along c, 14.0 along a and 72 along b, with a harmonic mean of 18.8. Their density-of-states mass, with all bands and valleys, is 9.37 mₑ. At the edge's own wavevector, the next band lies 0.10 eV higher. Among the states within 0.1 eV of the edge, that vertical distance falls to zero.", "The valence band comes within 0.02 eV of its top at the zone-boundary point k = (0, 0.5, 0) too.", "Holes, whose edge lies at Γ: 11.6 mₑ along a, 13.7 along c and 760 along b, with a harmonic mean of 18.7. Their band comes within 0.02 eV of that edge at the zone-boundary point k = (0, 0.5, 0), where the gap counts as direct. Their density-of-states mass, with all bands and valleys, is 14.6 mₑ. At the edge's own wavevector, the next band lies 0.20 eV lower. Among the states within 0.1 eV of the edge, that vertical distance falls to zero."], "on_the_method": {"known_error": "We have no test on crystals of molecules or on bands as narrow as its electrons' and holes', whose masses depend strongly on the functional, and whose real carriers often hop as small polarons."}}, "run_times": {"this_property": ["r²SCAN+rVV10 single point with band energies, 6 runs (80 atoms, 3×3×3 k-mesh): from 24 s (bands at 1 k-point) to 8.8 min (bands at 320 k-points) on 16 vCPUs (Intel Xeon), summing to 19 min.", "BoltzTraP2, band interpolation and Boltzmann transport (80 atoms, 8 bands, 232 irreducible k-points): 5 s on 4 vCPUs (Intel Xeon).", "Together these used 5.0 vCPU-hours."]}}